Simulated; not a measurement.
{"series": "Grain boundaries in Ir (fcc): twist on (110)", "what_changes": "the twist angle", "about": "These values are gathered from the members' own records, and the series may have further members that aren't given here. A pair of members is compared in the methods that have both. The methods disagree on it if two put it in opposite orders, each by more than any stated margin, and it's otherwise too close to tell if one is within that margin. Signs are counted likewise. A percentage is null where the mean size is within the margin. Agreement between methods doesn't show that they're right.", "quantities": [{"quantity": "the boundary's energy, in J/m²", "methods_and_checks": ["DFT at 0 K in the DFT code, on the lowest form that a search with potentials found, but for any that was set aside. r²SCAN relaxed it, and PBEsol and RPBE are single points, scaled to their own bulk volumes. The parted faces keep the boundary's repeat, with no larger reconstruction, and may keep part of the boundary. This sort missed its lab check, of clean boundaries in metals. The median of three of our higher-energy boundaries stood for a polycrystal. The energies were measured hot, and ours are at 0 K. Works of separation are unchecked."], "members": [{"member": "38.9°, Σ9 (110) twist boundary", "r²SCAN": 2.028, "PBEsol": 2.203, "RPBE": 1.851}, {"member": "70.5°, Σ3 (110) twist boundary", "r²SCAN": 1.29, "PBEsol": 1.432, "RPBE": 1.195}], "agreement": {"margin": 0.02, "all methods": {"on_each_member's_sign": {"agree": 2, "disagree": 0}, "on_each_pair's_order": {"agree": 1, "disagree": 0}}, "PBEsol against r²SCAN": {"on_each_member's_sign": {"agree": 2, "disagree": 0}, "on_each_pair's_order": {"agree": 1, "disagree": 0}, "mean_difference": 0.158, "mean_absolute_difference_as_percent_of_the_mean_size": 9.6, "mean_absolute_difference_in_changes_between_members_as_percent_of_their_mean_size": 4.5}, "RPBE against r²SCAN": {"on_each_member's_sign": {"agree": 2, "disagree": 0}, "on_each_pair's_order": {"agree": 1, "disagree": 0}, "mean_difference": -0.136, "mean_absolute_difference_as_percent_of_the_mean_size": 8.2, "mean_absolute_difference_in_changes_between_members_as_percent_of_their_mean_size": 11.1}}}, {"quantity": "the work of separation, in J/m²", "methods_and_checks": ["DFT at 0 K in the DFT code, on the lowest form that a search with potentials found, but for any that was set aside. r²SCAN relaxed it, and PBEsol and RPBE are single points, scaled to their own bulk volumes. The parted faces keep the boundary's repeat, with no larger reconstruction, and may keep part of the boundary. This sort missed its lab check, of clean boundaries in metals. The median of three of our higher-energy boundaries stood for a polycrystal. The energies were measured hot, and ours are at 0 K. Works of separation are unchecked."], "members": [{"member": "38.9°, Σ9 (110) twist boundary", "r²SCAN": 4.54, "PBEsol": 4.81, "RPBE": 3.66}, {"member": "70.5°, Σ3 (110) twist boundary", "r²SCAN": 5.38, "PBEsol": 5.7, "RPBE": 4.39}], "agreement": {"margin": 0.04, "all methods": {"on_each_member's_sign": {"agree": 2, "disagree": 0}, "on_each_pair's_order": {"agree": 1, "disagree": 0}}, "PBEsol against r²SCAN": {"on_each_member's_sign": {"agree": 2, "disagree": 0}, "on_each_pair's_order": {"agree": 1, "disagree": 0}, "mean_difference": 0.295, "mean_absolute_difference_as_percent_of_the_mean_size": 5.9, "mean_absolute_difference_in_changes_between_members_as_percent_of_their_mean_size": 6.0}, "RPBE against r²SCAN": {"on_each_member's_sign": {"agree": 2, "disagree": 0}, "on_each_pair's_order": {"agree": 1, "disagree": 0}, "mean_difference": -0.935, "mean_absolute_difference_as_percent_of_the_mean_size": 18.9, "mean_absolute_difference_in_changes_between_members_as_percent_of_their_mean_size": 13.1}}}, {"quantity": "the excess volume, in Å³/Å²", "methods_and_checks": ["DFT at 0 K in the DFT code, on the lowest form that a search with potentials found, but for any that was set aside. r²SCAN relaxed it, and PBEsol and RPBE are single points, scaled to their own bulk volumes. The parted faces keep the boundary's repeat, with no larger reconstruction, and may keep part of the boundary. This sort missed its lab check, of clean boundaries in metals. The median of three of our higher-energy boundaries stood for a polycrystal. The energies were measured hot, and ours are at 0 K. Works of separation are unchecked."], "members": [{"member": "38.9°, Σ9 (110) twist boundary", "r²SCAN": 0.38}, {"member": "70.5°, Σ3 (110) twist boundary", "r²SCAN": 0.36}]}]}